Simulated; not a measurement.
{"formula": "Sr2PtSn2", "space_group": "C2/m", "property": "relaxed structure and formation energy", "method": {"name": "r²SCAN", "program": "our DFT code", "known_error": "On alloys and other crystals with few anions or none in our tests, it missed measured formation enthalpies by 0.05 eV per atom and volumes by 1.5% on average. Its competing phases and elements may have used any of our builds. Put on one zero, their energies agreed within 0.13 meV per atom in nine of ten, but about one magnetic run in fifty ended in another state."}, "notes": ["A learned potential took the relaxation's first steps, and DFT finished it. No distortion of lower symmetry was looked for, except any that an order of spins or orbitals brings, so the crystal may be unstable against one.", "The values with spin–orbit coupling rest on a further run, with no atom moved. All the others leave it out. In our tests on six compounds, our DFT code and VASP differed by 0.01 eV per atom on average in the coupling's effect on the formation energy.", "The hull is built from a list of measured and predicted phases of these elements, in the same method. Most of those were relaxed by a learned potential and then loosely by DFT, which in a few left the potential's cell as it was.", "In our tests the cohesive energies of 22 transition metals missed by 0.4 eV per atom on average, and a compound carries its elements' errors in proportion.", "The states at the Fermi level are averaged over about 0.1 eV.", "A label such as Sr1 counts that element's sites, in the structure's order.", "The formation energy is relative to fcc Sr (ferromagnetic in r²SCAN, unlike the real metal; the moments lower that metal by about 8 meV per Sr atom), fcc Pt and grey Sn.", "Our list of phases has no other structure of this formula, so none was compared.", "r²SCAN puts grey tin, the reference for Sn, about 0.1 eV per atom too far below white tin, the metal (against the real difference in Mehl et al., arXiv:2010.07168). So a metal's formation energy can be about 0.1 eV too high for each Sn atom, as our fit to measured intermetallics also finds, with a wide scatter. That changes its energy above the hull only where elemental Sn is a competing phase."], "values": {"formation_energy_eV_per_atom": -0.859, "energy_above_hull_meV_per_atom": 20, "cohesive_energy_eV_per_atom": 4.02, "band_gap_eV": 0.0, "states_at_fermi_level_per_eV_per_atom": 0.45, "unenhanced_sommerfeld_coefficient_mJ_per_K2_per_mol_of_atoms": 1.06, "density_g_per_cm3": 7.03, "volume_Å3_per_atom": 28.71, "magnetic_order": "none", "formation_energy_with_spin_orbit_eV_per_atom": -0.848, "band_gap_with_spin_orbit_eV": 0.0, "states_at_fermi_level_with_spin_orbit_per_eV_per_atom": 0.45, "dimensions_of_bonding": 3, "is_polar": false, "nearest_neighbours_Å": {"Pt–Sn": 2.71, "Sr–Pt": 3.34, "Sr–Sn": 3.36}, "neighbours": {"Sr1": "4 Pt (1 at 3.34, 2 at 3.47 and 1 at 3.71 Å), 7 Sn at 3.36 to 3.68 Å and 4 Sr (1 at 3.90, 1 at 4.06 and 2 at 4.10 Å)", "Sr2": "6 Sn at 3.38 to 3.48 Å, 2 Pt at 3.44 Å and 6 Sr at 3.98 to 4.28 Å", "Pt": "4 Sn (2 at 2.71, 1 at 2.77 and 1 at 2.82 Å) and 6 Sr at 3.34 to 3.71 Å", "Sn1": "3 Pt (2 at 2.71 and 1 at 2.82 Å), 6 Sr (3 at 3.40, 1 at 3.51 and 2 at 3.68 Å) and 3 Sn (1 at 3.53 and 2 at 3.66 Å)", "Sn2": "1 Pt at 2.77 Å, 1 Sn at 2.97 Å (Pt–Sn–Sn 112°) and 7 Sr at 3.36 to 3.48 Å"}, "lowest_mixture_of_other_formulas": [{"formula": "SrPtSn", "space_group": "Pnma", "share_of_atoms": 0.6, "formation_energy_eV_per_atom": -0.934, "structure_is_from": "the Materials Project"}, {"formula": "SrSn", "space_group": "Cmcm", "share_of_atoms": 0.4, "formation_energy_eV_per_atom": -0.795, "structure_is_from": "the Materials Project"}], "energy_above_that_mixture_meV_per_atom": 20}, "structure": {"cell": {"a": 11.743, "b": 4.741, "c": 11.616, "beta": 117.38}, "sites": [["Sr", "4i", 0.0008, 0, 0.1684], ["Sr", "4i", 0.1886, 0, 0.6146], ["Pt", "4i", 0.2804, 0, 0.1581], ["Sn", "4i", 0.3325, 0, 0.9442], ["Sn", "4i", 0.4857, 0, 0.6205]], "relaxed_in": "r²SCAN", "before_relaxation": {"source": "a calculated one from the Alexandria database", "space_group": "C2/m", "cell": {"a": 11.757, "b": 4.763, "c": 11.681, "beta": 117.33}, "sites": [["Sr", "4i", 0.0009, 0, 0.1691], ["Sr", "4i", 0.1886, 0, 0.6151], ["Pt", "4i", 0.2804, 0, 0.159], ["Sn", "4i", 0.3351, 0, 0.9456], ["Sn", "4i", 0.4847, 0, 0.6202]]}}, "notes_on_the_results": {"notes": ["The relaxed crystal is itself among the listed phases, one from Alexandria.", "No moments survive from a start with parallel spins."]}, "run_times": {"relaxation_and_ground_state": ["The learned potential PET-MAD, first guess at the structure, which DFT may not use (10 atoms): 11 s on 4 vCPUs (AMD EPYC).", "Our DFT code, r²SCAN single point, 2 runs (10 atoms): 13 s (128 k-points, light settings) and 23 s (40 k-points, spin-polarised) on 4 vCPUs (AMD EPYC).", "Our DFT code, r²SCAN single point, 2 runs (10 atoms): 9 s (128 k-points, spin-polarised, light settings) and 14 s (384 k-points) on 16 vCPUs (AMD EPYC).", "Our DFT code, r²SCAN relaxation (10 atoms, 128 k-points, 7 steps): 18 s on 16 vCPUs (AMD EPYC).", "Our DFT code, r²SCAN single point with band energies (10 atoms, 196 k-points, bands at 270 k-points): 26 s on 16 vCPUs (AMD EPYC).", "Our DFT code, r²SCAN single point with density of states (10 atoms, 100 k-points, 800-point k-mesh for the density of states): 13 s on 16 vCPUs (AMD EPYC).", "Our DFT code, r²SCAN+SOC single point with density of states (10 atoms, 100 k-points, 800-point k-mesh for the density of states): 54 s on 16 vCPUs (AMD EPYC).", "Together these used 39 vCPU-minutes."]}}